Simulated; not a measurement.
{"formula": "Cu2GaBSe4", "space_group": "I-4", "property": "surface energy and band edges", "of": {"face": "(1 1 0)", "terminations": ["Se, with CuGa at 0.20 Å beneath it as cut", "CuBSe2, with Se at 1.72 Å beneath it as cut"]}, "method": {"name": "r²SCAN on a slab, with HSE06 for the band edges that are marked so", "program": "dft", "known_error": "In our tests on ten faces, ionisation energies were on average 0.4 eV off in HSE06 and 0.8 in r²SCAN, and up to 1.1 and 1.7 too low (MgO), and seven faces' affinities 0.3 and 0.4 eV off on average, and up to 0.9 and 1.2; the surface energy is untested."}, "notes": ["The band edges are the crystal's own, and leave out the face's states in the gap, which either side may hold.", "The cut breaks 5.0 Cu–Se (2.38 to 2.43 Å), 2.5 B–Se (2.09 Å) and 2.5 Ga–Se (2.42 Å) bonds per nm², for the two new faces together.", "The slab's two sides differ, so its energy and stress are their means, and any pair of numbers is in the order of the terminations.", "The slab is bare and stoichiometric. A learned potential (PET-OMat) chose its cut and starting positions, from which r²SCAN relaxed it, with its middle held. A reconstruction may have been missed.", "The remaining notes are on the crystal's structure and ground state.", "r²SCAN puts Cu's and Ag's filled d levels too high, so such a compound's gap is typically 0.6 to 1.1 eV too narrow, and can close."], "values": {"mean_surface_energy_J_per_m2": 0.37, "ionisation_energy_eV": [5.06, 5.18], "electron_affinity_eV": [3.76, 3.89], "ionisation_energy_hse06_eV": [5.61, 5.72], "electron_affinity_hse06_eV": [3.5, 3.61], "empty_surface_states_below_conduction_bottom_eV": 0.25, "mean_tensile_surface_stress_averaged_over_directions_N_per_m": 0.8, "outer_atoms_move_out_from_slab_middle_A": [{"Se": 0.36}, {"Se": {"least": 0.05, "greatest": 0.34}, "B": -0.49, "Cu": -0.5}]}, "structure": {"cell": {"a": 5.434, "c": 10.452}, "sites": [["Cu", "2a", 0, 0, 0], ["Cu", "2c", 0, 0.5, 0.25], ["Ga", "2b", 0, 0, 0.5], ["B", "2d", 0, 0.5, 0.75], ["Se", "8g", 0.2204, 0.2728, 0.8635]], "relaxed_in": "r²SCAN", "starting_structure": "a calculated one, made by putting other elements into a structure from the Materials Project or the Crystallography Open Database and relaxing it with the learned potential PET-OMat", "slab": {"atoms": 40, "thickness_A": 19.2, "surface_cell": {"a": 6.49, "b": 6.49, "gamma": 107.4}}}, "ground_state": {"method": "r²SCAN", "program": "dft", "energy_above_hull_meV_per_atom": 36, "magnetic_order": "none"}, "run_times": {"this_property": ["The learned potential PET-OMat, first guess at the structure, which DFT may not use (8 atoms): 11 s on 4 vCPUs (AMD EPYC).", "The learned potential PET-OMat, screening and relaxations of candidate slabs, 3 runs (at most 128 atoms): from 50 s (1 face) to 7.9 min (14 faces) on 16 vCPUs, summing to 10 min.", "r²SCAN single point, 14 runs: from 15 s (24 atoms, 16 k-points, cell with vacuum) to 3.8 min (72 atoms, 40 k-points, cell with vacuum) on 16 vCPUs (AMD EPYC), summing to 12 min.", "r²SCAN single point, 4 runs: from 17 s (8 atoms, 104 k-points) to 25 s (24 atoms, 6 k-points, cell with vacuum) on 4 vCPUs (AMD EPYC), summing to 83 s.", "r²SCAN single point, 4 runs: from 8 s (8 atoms, 112 k-points) to 82 s (24 atoms, 16 k-points, cell with vacuum) on 4 vCPUs, summing to 2.1 min.", "r²SCAN relaxation in a fixed cell (24 atoms, 9 k-points, cell with vacuum, 5 steps): 47 s on 4 vCPUs (AMD EPYC 9R45).", "r²SCAN relaxation in a fixed cell, 7 runs (cell with vacuum): from 22 s (24 atoms, 9 k-points, 5 steps) to 2.0 min (72 atoms, 10 k-points, 6 steps) on 16 vCPUs (AMD EPYC), summing to 5.1 min.", "r²SCAN single point with band energies, 4 runs (cell with vacuum): from 64 s (40 atoms, 16 k-points, bands at 29 k-points) to 3.3 min (72 atoms, 12 k-points, bands at 22 k-points) on 16 vCPUs (AMD EPYC), summing to 6.6 min.", "r²SCAN single point with band energies, 2 runs (8 atoms, bands at 1 k-point): 8 s (4×4×4 k-mesh) and 15 s (5×5×5 k-mesh) on 4 vCPUs (AMD EPYC).", "HSE06 single point with band energies (8 atoms, 5×5×5 k-mesh, bands at 2 k-points): 25 s on 16 vCPUs (AMD EPYC).", "HSE06 single point, 4 runs (cell with vacuum): from 33 s (24 atoms, 4 k-points) to 3.5 min (48 atoms, 6 k-points) on 16 vCPUs (AMD EPYC), summing to 5.6 min.", "Together these used 11 vCPU-hours.", "These runs were for 4 cuts of its faces together."]}}